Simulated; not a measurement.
{"material": "amorphous In₁₀Te₉₀", "family": "selector and phase-change alloys", "design": {"base": "Te", "second": "In", "second_percent": 10, "third": null, "third_percent": 0, "fourth": null, "fourth_percent": 0}, "nominal_atomic_percent": {"In": 10.0, "Te": 90.0}, "method": "One cell of this glass. A learned potential (a NEP) made a melt of about 100 atoms at 1400 K. The DFT code then cooled it on r²SCAN+rVV10's own forces, from 1200 to 300 K at 14 K/ps under 0.3 GPa, at Γ, with large-core PAW datasets, a cutoff of 300 eV, a smearing of 0.15 eV, steps of 12 fs and a loose convergence of the electrons. It then relaxed the atoms and the volume at 0 K, with its usual datasets. One cell's values scatter about the glass's. The load was chosen to bring six trial glasses near their measured densities when a learned potential cooled them. So fast a quench leaves more disorder than a real glass has, and the composition may really crystallise or unmix. The DFT code calculated the cells in r²SCAN+rVV10 at Γ, without spin. A cell counts as relaxed if no force is over 0.15 eV/Å. A learned potential proposes how the ions follow a strain or a field, and directions in which it slides are pinned. That can leave one cell's modulus a fifth too high. The moduli are Voigt's averages, an upper bound. Neighbours are counted within 0.4 Å of the sum of their covalent radii but not across four-membered rings, and their means are over the atoms. The mean bond length averages each kind of bond's median. The formation energy is from the elements' crystals, in the same build and at the same cutoff but on their own k-meshes, with no correction. The electrons' responses are plain r²SCAN's. ε∞ and the Born charges are by perturbation theory, on a shifted 2×2×2 mesh. The spectrum is the DFT code's, of independent electrons on a 2×2×2 mesh, with the empty bands raised by HSE06's shift. Tauc's line is fitted where α is 100,000 to 400,000 per cm. The index is at 1550 nm, from that spectrum alone. The index leaves out the defects' absorption, below the Tauc gap or under 0.25 eV in r²SCAN. From that cut up to the foot of the range of Tauc's fit, or to 0.2 eV above the cut if that is higher, ε₂ is capped by a curve of Tauc's form, (1 − cut/E)², which is scaled to meet the spectrum there, so that ε₂ falls to zero with no step. That shape is a choice. The cut, and the share of ε₂ that the cap keeps, are the whole glass's. A nearly gapless cell's index can be a fifth from the others'. In plain r²SCAN this cell's gap is 0.46 eV at Γ, but 0.28 eV on the spectrum's mesh, so a gap at Γ overstates its band gap.", "check_against_measurements": "None of these values has been checked against measurements.", "atoms_in_the_cell": {"In": 10, "Te": 90}, "density_g_per_cm3": 5.709, "youngs_modulus_gpa": null, "mean_coordination": 2.42, "mean_bond_length_angstrom": 2.824, "formation_energy_ev_per_atom": 0.009, "refractive_index": 4.566, "tauc_gap_ev": 0.604, "bulk_modulus_gpa": null, "shear_modulus_gpa": null, "hse06_gap_between_levels_at_gamma_ev": 0.734, "failures": ["It gave no response to a field. Its ε∞ was very uneven or far too large, as a level in the gap can make it, and is left out."], "structure_relaxed_by_dft": {"cubic_cell_side_angstrom": 15.431, "positions_angstrom": {"In": [[10.721, 5.914, 0.255], [1.083, 13.077, 0.024], [3.062, 3.713, 10.025], [15.381, 0.598, 12.104], [3.718, 9.485, 10.577], [8.405, 1.622, 4.973], [11.669, 10.04, 14.558], [3.695, 0.49, 13.853], [5.804, 10.169, 14.172], [5.192, 11.549, 2.768]], "Te": [[0.495, 7.732, 3.906], [7.252, 4.647, 2.029], [13.347, 3.346, 6.809], [6.774, 7.943, 7.247], [4.796, 0.967, 9.594], [10.098, 0.182, 10.768], [4.841, 3.957, 0.048], [1.929, 2.474, 12.879], [4.79, 11.969, 9.766], [6.359, 1.008, 13.235], [3.431, 1.559, 1.188], [6.463, 11.3, 6.86], [11.33, 9.645, 10.734], [3.267, 9.676, 6.735], [14.311, 10.0, 13.481], [12.908, 0.397, 4.395], [6.609, 4.792, 9.108], [10.139, 14.182, 15.163], [2.977, 9.768, 13.441], [11.46, 3.436, 3.036], [7.284, 10.283, 11.81], [9.507, 8.031, 14.286], [8.489, 13.12, 1.611], [3.024, 6.41, 3.756], [11.795, 9.572, 1.952], [6.003, 14.085, 6.038], [9.694, 5.72, 2.952], [8.649, 14.768, 6.614], [12.971, 6.967, 1.692], [6.088, 8.049, 0.562], [9.762, 1.353, 2.516], [11.56, 5.388, 10.203], [7.494, 10.858, 4.291], [2.801, 12.219, 7.811], [0.584, 5.323, 10.155], [5.967, 0.606, 1.88], [2.999, 5.987, 0.397], [15.299, 15.357, 5.88], [12.421, 10.271, 5.443], [6.539, 7.698, 4.558], [8.701, 8.939, 1.478], [9.614, 10.53, 8.672], [0.031, 12.653, 5.827], [9.569, 8.074, 7.4], [14.541, 1.031, 0.809], [11.619, 13.842, 9.243], [14.258, 14.457, 14.208], [3.868, 5.167, 7.613], [10.286, 12.138, 13.321], [9.08, 3.948, 6.405], [5.327, 4.551, 11.496], [0.751, 3.39, 0.252], [3.221, 13.191, 3.946], [9.837, 7.323, 11.219], [13.102, 1.901, 11.146], [6.947, 13.83, 12.562], [15.038, 7.127, 15.174], [1.492, 14.758, 2.29], [5.594, 1.494, 4.481], [1.197, 2.011, 8.518], [0.514, 11.909, 10.144], [1.41, 14.809, 10.095], [5.951, 12.699, 0.243], [13.608, 12.159, 11.787], [13.265, 3.565, 14.378], [6.005, 7.91, 11.094], [0.93, 8.85, 10.041], [3.766, 9.25, 2.043], [13.5, 6.043, 13.067], [1.458, 10.401, 3.533], [11.048, 12.23, 4.093], [1.892, 3.911, 4.416], [0.943, 4.967, 7.464], [0.802, 8.427, 7.266], [7.055, 2.111, 8.371], [7.878, 14.13, 9.984], [13.074, 13.638, 2.81], [12.908, 7.336, 8.352], [15.063, 3.945, 2.869], [5.857, 4.828, 4.463], [10.325, 3.399, 14.394], [13.453, 0.499, 8.775], [12.567, 5.853, 6.027], [3.069, 13.196, 13.53], [13.626, 11.555, 7.627], [10.883, 2.291, 7.764], [2.311, 7.019, 13.197], [3.36, 0.625, 7.243], [0.017, 10.703, 1.018], [9.366, 3.97, 11.904]]}}, "notes_on_the_results": {"why_null": "Values of youngs_modulus_gpa, bulk_modulus_gpa and shear_modulus_gpa that aren't known to be sound are left out."}, "run_times": ["melt and quench on a learned NEP in LAMMPS, and an anneal on PET-MAD-S 1.6, of which only 4 hot melts are used here, 6 runs (100 atoms): 1,067 to 1,591 s each on 4 vCPUs (AMD EPYC).", "r²SCAN+rVV10 dynamics in the DFT code, for one of a quench's four stages, 16 runs (100 atoms): 153 to 258 s each on one H100.", "r²SCAN+rVV10 relaxation, 4 runs (100 atoms): 152 to 910 s each on 8 vCPUs (AMD EPYC, Intel Xeon).", "r²SCAN optical spectrum and HSE06 levels in the DFT code, 4 runs (100 atoms): 144 to 449 s each on 16 vCPUs (AMD EPYC, Intel Xeon).", "r²SCAN+rVV10 elastic constants in the DFT code, with the ions' moves proposed by the learned potential PET-MAD-S 1.6, 4 runs (100 atoms): 233 to 324 s each on 16 vCPUs (AMD EPYC, Intel Xeon).", "r²SCAN response to a field in the DFT code (100 atoms): 43 s on one H100.", "r²SCAN+rVV10 force constants in the DFT code, along moves proposed by the learned potential PET-MAD-S 1.6 (100 atoms): 232 s on 16 vCPUs (AMD EPYC)."]}